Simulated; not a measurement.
{"formula": "Na6Fe2(CO3)4(SO4)", "space_group": "Fddd", "property": "relaxed structure and formation energy", "method": {"name": "r²SCAN+U (U = 2.5 eV on Fe)", "program": "dft", "known_error": "On oxides and halides with a U in our tests, it missed measured formation enthalpies by 0.03 eV per atom and volumes by 1% on average. Its competing phases and elements may have used any of our builds. Put on one zero, their energies agreed within 0.13 meV per atom in nine of ten, but about one magnetic run in fifty ended in another state."}, "notes": ["A learned potential took the relaxation's first steps, and DFT finished it. No distortion of lower symmetry was looked for, except any that an order of spins or orbitals brings, so the crystal may be unstable against one.", "The hull is built from a list of measured and predicted phases of these elements, in the same method. Most of those were relaxed by a learned potential and then loosely by DFT, which in a few left the potential's cell as it was.", "The energies of the metals with a U, and of O₂, F₂ and Cl₂, each have a shift that is fitted to measured formation enthalpies.", "A label such as Na1 counts that element's sites, in the structure's order.", "In our tests on oxides, the gap in r²SCAN with a U missed measured ones by 0.5 eV on average, and was about as often too wide as too narrow.", "r²SCAN+U can choose the wrong magnetic order, or give one to a crystal that really has none.", "With a U, an order of the d orbitals can distort a crystal far more than it really does."], "caution": "Some of these results are doubtful; see the notes after them.", "structure": {"origin_choice": 2, "cell": {"a": 13.797, "b": 13.896, "c": 13.998}, "sites": [["Na", "16e", 0.4087, 0.125, 0.125], ["Na", "16f", 0.125, 0.4093, 0.125], ["Na", "16g", 0.125, 0.125, 0.4106], ["Fe", "16c", 0, 0, 0], ["C", "32h", 0.0309, 0.0302, 0.221], ["S", "8b", 0.125, 0.125, 0.625], ["O", "32h", 0.0188, 0.0991, 0.2811], ["O", "32h", 0.0292, 0.2679, 0.4022], ["O", "32h", 0.0628, 0.0633, 0.5637], ["O", "32h", 0.1022, 0.2792, 0.018]], "relaxed_in": "r²SCAN+U (U = 2.5 eV on Fe)", "before_relaxation": {"source": "a calculated one from the Materials Project", "space_group": "Fd-3", "origin_choice": 2, "cell": {"a": 14.118}, "sites": [["Na", "48f", 0.4087, 0.125, 0.125], ["Fe", "16c", 0, 0, 0], ["C", "32e", 0.2194, 0.2194, 0.2194], ["S", "8b", 0.625, 0.625, 0.625], ["O", "32e", 0.4363, 0.4363, 0.4363], ["O", "96g", 0.0175, 0.1001, 0.2783]]}}, "values": {"formation_energy_eV_per_atom": -1.867, "energy_above_hull_meV_per_atom": 0, "band_gap_eV": 3.39, "gap_is_direct": true, "least_direct_gap_eV": 3.39, "density_g_per_cm3": 2.9, "volume_Å3_per_atom": 11.57, "magnetic_order": "antiferromagnetic", "kind_of_order_is_decided_in_this_method": true, "net_moment_μB_per_formula_unit": 0.0, "dimensions_of_bonding": 3, "is_polar": false, "nearest_neighbours_Å": {"C–O": 1.28, "S–O": 1.49, "Fe–O": 2.09, "Na–O": 2.36}, "neighbours": {"Na1, Na2 and Na3": "6 O at 2.36 to 2.46 Å", "Fe": "6 O (2 at 2.09, 2 at 2.16 and 2 at 2.18 Å) [FeO₆ octahedron, angles 84 to 96°]", "C": "3 O (2 at 1.28 and 1 at 1.29 Å)", "S": "4 O at 1.49 Å", "O1, O2 and O4": "1 C at 1.28 to 1.29 Å, 1 Fe at 2.09 to 2.18 Å and 2 Na at 2.36 to 2.41 Å", "O3": "1 S at 1.49 Å and 3 Na (1 at 2.45 and 2 at 2.46 Å)"}, "shortest_distances_of_other_pairs_Å": {"Na–Fe": 3.3, "Na–Na": 3.52}, "lowest_mixture_of_other_formulas": [{"formula": "Na2CO3", "space_group": "C2/m", "share_of_atoms": 0.414, "formation_energy_eV_per_atom": -1.949, "structure_is_from": "the Materials Project"}, {"formula": "FeCO3", "space_group": "C2/c", "share_of_atoms": 0.345, "formation_energy_eV_per_atom": -1.61, "structure_is_from": "the Materials Project"}, {"formula": "Na2SO4", "space_group": "Fddd", "share_of_atoms": 0.241, "formation_energy_eV_per_atom": -2.054, "structure_is_from": "the Materials Project"}], "energy_above_that_mixture_meV_per_atom": -10}, "measured": ["Measured on Na6Fe2(SO4)(CO3)4 (ferrotychite, Fd-3): density 2.79 g/cm³.", "Measured on Na6Fe2C4SO16 (Fd-3): volume 11.73 Å³/atom (diffraction)."], "notes_on_the_results": {"notes": ["The crystal's relaxation began in space group Fd-3 with 58 atoms in the primitive cell, and didn't keep that symmetry.", "Through its 6 O, each Na shares edges with 2 Fe and 1 S, and corners with 8 Na (Na–O–Na 96 to 119°) and 4 C. Through its 6 O, Fe shares edges with 6 Na, and corners with 6 C. Through its 3 O, C shares corners with 6 Na and 3 Fe. Through its 4 O, S shares edges with 6 Na.", "The formation energy is relative to bcc Na, Fe's fitted energy, graphite, orthorhombic S₈ and O₂'s fitted energy.", "Another structure of this formula, one from the Materials Project in space group Fd-3, is level with the crystal, and has nearly the same volume.", "Occupations of the d shells' natural orbitals, out of 1 for each spin, with U = 2.5 eV on Fe: Fe, majority 1.00 × 3, 0.99 × 2 and minority 0.99, 0.11, 0.08, 0.03 × 2.", "The electrons with a U may settle in several states, and this is the lowest that a search found in this cell. The orbitals with a U have less symmetry than the starting structure, and the atoms were free to follow.", "The band gap is direct, at the zone-boundary point k = (1, 0, 0). The valence bands are as high at the zone-boundary point k = (0.5, 0.5, 0.5), to within 0.01 eV. Here k is in the reciprocal axes of the conventional cell."]}, "run_times": {"relaxation_and_ground_state": ["The learned potential PET-OMat, first guess at the structure, which DFT may not use (58 atoms): 11 s on 4 vCPUs (AMD EPYC).", "r²SCAN+U single point, 5 runs (58 atoms, 16 k-points, spin-polarised): 36 s to 10 min each on 16 vCPUs (AMD EPYC), summing to 22 min.", "r²SCAN+U search for the lowest filling of the orbitals, 3 runs (58 atoms, 2×2×2 k-mesh, spin-polarised, light settings): 4.2 to 29 min each on 16 vCPUs (AMD EPYC), summing to 52 min.", "r²SCAN+U single point, 18 runs (spin-polarised): from 15 s (58 atoms, 2×2×2 k-mesh, light settings) to 1.9 min (116 atoms, 8 k-points, light settings) on 16 vCPUs (AMD EPYC), summing to 15 min.", "r²SCAN+U single point (58 atoms, 16 k-points, light settings): 27 s on 4 vCPUs (AMD EPYC).", "r²SCAN+U relaxation, 5 runs (58 atoms, spin-polarised): from 67 s (4×4×4 k-mesh, 2 steps) to 3.3 min (16 k-points, 14 steps) on 16 vCPUs (AMD EPYC), summing to 11 min.", "r²SCAN+U single point with band energies, 2 runs (58 atoms, 4×4×4 k-mesh, spin-polarised): 77 s (bands at 33 k-points) and 98 s (bands at 62 k-points) on 16 vCPUs (AMD EPYC).", "Together these used 28 vCPU-hours."]}}